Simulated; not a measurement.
{"formula": "MgTiTa", "space_group": "P4/nmm", "property": "relaxed structure and formation energy", "method": {"name": "r²SCAN", "program": "dft", "known_error": "On alloys and other crystals with few anions or none in our tests, it missed measured formation enthalpies by 0.05 eV per atom and volumes by 1.5% on average. Its competing phases and elements may have used any of our builds. Put on one zero, their energies agreed within 0.13 meV per atom in nine of ten, but about one magnetic run in fifty ended in another state."}, "notes": ["The values with spin–orbit coupling rest on a further run, with no atom moved. All the others leave it out.", "The hull is built from a list of measured and predicted phases of these elements, in the same method. Most of those were relaxed by a learned potential and then loosely by DFT, which in a few left the potential's cell as it was.", "In our tests the cohesive energies of 22 transition metals missed by 0.4 eV per atom on average, and a compound carries its elements' errors in proportion.", "The states at the Fermi level are averaged over about 0.1 eV.", "The formation energy is relative to hcp Mg, ω-Ti (lower in r²SCAN than its usual form) and bcc Ta.", "Our list of phases has no other structure of this formula, so none was compared."], "values": {"formation_energy_eV_per_atom": 0.065, "energy_above_hull_meV_per_atom": 69, "cohesive_energy_eV_per_atom": 4.72, "band_gap_eV": 0.0, "states_at_fermi_level_per_eV_per_atom": 0.8, "unenhanced_sommerfeld_coefficient_mJ_per_K2_per_mol_of_atoms": 1.89, "density_g_per_cm3": 7.29, "volume_Å3_per_atom": 19.21, "magnetic_order": "none", "formation_energy_with_spin_orbit_eV_per_atom": 0.064, "band_gap_with_spin_orbit_eV": 0.0, "states_at_fermi_level_with_spin_orbit_per_eV_per_atom": 0.81, "dimensions_of_bonding": 3, "is_polar": false, "nearest_neighbours_Å": {"Ti–Ta": 2.79, "Mg–Mg": 3.06}, "neighbours": {"Mg": "8 Mg (4 at 3.06 and 4 at 3.28 Å) and 4 Ti at 3.06 Å", "Ti": "5 Ta (4 at 2.79 and 1 at 3.16 Å), 4 Mg at 3.06 Å and 4 Ti at 3.28 Å", "Ta": "5 Ti (4 at 2.79 and 1 at 3.16 Å) and 8 Ta (4 at 2.83 and 4 at 3.28 Å)"}, "shortest_distances_of_other_pairs_Å": {"Mg–Ta": 3.53}, "lowest_mixture_of_other_formulas": [{"formula": "Ta", "space_group": "P-42_1m", "share_of_atoms": 0.333, "formation_energy_eV_per_atom": -0.01, "lies_below_the_elements_reference": true, "structure_is_from": "the Materials Project"}, {"formula": "Mg", "share_of_atoms": 0.333}, {"formula": "Ti", "share_of_atoms": 0.333}], "energy_above_that_mixture_meV_per_atom": 69}, "structure": {"origin_choice": 2, "cell": {"a": 3.285, "c": 10.681}, "sites": [["Mg", "2c", 0.25, 0.25, 0.0932], ["Ti", "2c", 0.25, 0.25, 0.7202], ["Ta", "2c", 0.25, 0.25, 0.4242]], "relaxed_in": "r²SCAN", "before_relaxation": {"source": "a calculated one from the Alexandria database", "space_group": "P4/nmm", "origin_choice": 2, "cell": {"a": 3.296, "c": 10.705}, "sites": [["Mg", "2c", 0.25, 0.25, 0.0939], ["Ti", "2c", 0.25, 0.25, 0.7202], ["Ta", "2c", 0.25, 0.25, 0.4234]]}}, "notes_on_the_results": {"notes": ["DFT reaches this structure both by itself and after a learned potential has taken the relaxation's first steps. No distortion of lower symmetry was looked for, except any that an order of spins or orbitals brings, so the crystal may be unstable against one.", "No lower state came from starting with parallel or opposed spins."]}, "run_times": {"relaxation_and_ground_state": ["The learned potential PET-MAD, first guess at the structure, which DFT may not use (6 atoms): 13 s on 4 vCPUs (AMD EPYC).", "r²SCAN single point, 16 runs: from 6 s (6 atoms, 288 k-points, light settings) to 31 s (12 atoms, 144 k-points, spin-polarised, light settings) on 4 vCPUs (AMD EPYC), summing to 3.5 min.", "r²SCAN single point (12 atoms, 144 k-points, spin-polarised, light settings): 18 s on 16 vCPUs (AMD EPYC).", "r²SCAN relaxation, 3 runs (6 atoms): from 6 s (128 k-points, 4 steps) to 15 s (324 k-points, 6 steps) on 4 vCPUs (AMD EPYC), summing to 29 s.", "r²SCAN single point with band energies (6 atoms, 392 k-points, bands at 198 k-points): 14 s on 4 vCPUs (AMD EPYC).", "r²SCAN single point with density of states (6 atoms, 243 k-points, 1,944-point k-mesh for the density of states): 12 s on 4 vCPUs (AMD EPYC).", "r²SCAN+SOC single point with density of states (6 atoms, 243 k-points, 1,944-point k-mesh for the density of states): 17 s on 16 vCPUs (AMD EPYC).", "Together these used 28 vCPU-minutes."]}}